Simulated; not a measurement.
{"formula": "V2O3F3", "space_group": "P1", "property": "orbital make-up of the electronic states", "method": {"name": "r²SCAN+U (U = 1 eV on V), with Löwdin's projections of the states", "program": "our DFT code", "known_error": "In our tests on eleven compounds of Cr to Ni, VASP's U, which acts on other orbitals than our DFT code's, gave the d states 1 to 9 points more of the valence edge, in one made the lowest empty state another band's, and moved the d states' centre up by up to 0.4 eV and the anion's p down by up to 0.6 in the five where those were compared, while another choice of orbitals often changes a share by 10 to 60% of itself."}, "notes": ["Our DFT code projects the states on free atoms' orbitals, made orthogonal by Löwdin's method, and our own script averages over energy, so counts and shares are approximate.", "A shell's centre is the mean energy of the middle 80% of its filled states, over all its element's atoms, and its marks are the means around their 10% and 90% points. Its count includes its share of the bonds, so a formally empty shell has one too.", "What a shell has below the lowest energy that is counted, as in the 2s bands of N, O and F, is left out, so its count can be short.", "Energies are from the valence-band top, and states are counted down to −12 eV. A shell may have gaps between its marks, so its centre is a mean and needn't be a level. Weight in a distant band can pull a mark far out, and the centre too.", "The U lowers the filled states of the shell that it acts on and raises the empty ones, so these figures depend on its size.", "The shares of the highest filled and the lowest empty state are means over any states that are degenerate with them. Those within 0.3 eV can differ, since a flatter band nearby can outweigh that state.", "The rest of the states lies in shells that aren't named, such as most elements' outer s, or in no orbital, as between the atoms. Most metals' empty p shells aren't projected on, so their neighbours' counts and shares take in part of that weight.", "The remaining notes are on the crystal's structure and ground state.", "r²SCAN+U can choose the wrong magnetic order, or give one to a crystal that really has none.", "A U can give moments to a compound with one d electron that really has none, as it does the metal SrVO₃, and VO₂, whose ions really pair."], "caution": "The crystal's structure or ground state is in some doubt; see the notes after the results.", "structure": {"cell": {"a": 5.115, "b": 5.159, "c": 12.969, "alpha": 90.03, "beta": 90.36, "gamma": 119.58}, "sites": [["V", "1a", 0, 0, 0], ["V", "1a", 0.0187, 0.002, 0.4947], ["V", "1a", 0.3248, 0.6355, 0.8377], ["V", "1a", 0.3983, 0.6667, 0.3248], ["V", "1a", 0.7056, 0.3033, 0.655], ["V", "1a", 0.7373, 0.3437, 0.172], ["O", "1a", 0.0195, 0.4374, 0.2545], ["O", "1a", 0.0618, 0.5898, 0.7571], ["O", "1a", 0.1563, 0.3508, 0.9184], ["O", "1a", 0.3949, 0.1112, 0.5905], ["O", "1a", 0.5962, 0.5869, 0.246], ["O", "1a", 0.7295, 0.9159, 0.4186], ["O", "1a", 0.7409, 0.7885, 0.9186], ["O", "1a", 0.8172, 0.0989, 0.0829], ["O", "1a", 0.9518, 0.2473, 0.5897], ["F", "1a", 0.1527, 0.758, 0.4256], ["F", "1a", 0.3123, 0.9247, 0.9209], ["F", "1a", 0.311, 0.3419, 0.4198], ["F", "1a", 0.4012, 0.2574, 0.0816], ["F", "1a", 0.4422, 0.0114, 0.2521], ["F", "1a", 0.4932, 0.4619, 0.7548], ["F", "1a", 0.6331, 0.03, 0.7586], ["F", "1a", 0.8069, 0.6765, 0.5922], ["F", "1a", 0.985, 0.6836, 0.0815]], "relaxed_in": "r²SCAN+U (U = 1 eV on V)", "starting_structure": "a calculated one from the Materials Project"}, "values": {"filled_shells": {"V 3d": {"electrons_per_atom": 2.8, "centre_eV": -4.0, "lower_mark_eV": -6.1, "upper_mark_eV": -0.4}, "O 2p": {"electrons_per_atom": 4.6, "centre_eV": -3.37, "lower_mark_eV": -5.5, "upper_mark_eV": -1.6}, "F 2p": {"electrons_per_atom": 5.6, "centre_eV": -4.41, "lower_mark_eV": -6.2, "upper_mark_eV": -2.6}}, "shares_within_0.3_eV_of_the_valence_band_top_percent": {"V 3d": 81, "F 2p": 11, "O 2p": 7, "the rest": 1}, "shares_within_0.3_eV_of_the_conduction_band_bottom_percent": {"V 3d": 77, "O 2p": 18, "F 2p": 3, "the rest": 2}, "shares_of_the_highest_filled_state_percent": {"V 3d": 79, "F 2p": 12, "O 2p": 8, "the rest": 1}, "shares_of_the_lowest_empty_state_percent": {"V 3d": 77, "O 2p": 19, "F 2p": 3, "the rest": 1}}, "ground_state": {"method": "r²SCAN+U", "program": "our DFT code", "energy_above_hull_meV_per_atom": 11, "magnetic_order": "antiferromagnetic"}, "notes_on_the_results": {"notes": ["The remaining notes are on the crystal's structure and ground state.", "Another structure of this formula, one built by analogy in space group P-1, is large and not calculated here, and lies about 6 meV per atom below the crystal by learned potentials' estimate. The estimate rests on a structure that a learned potential relaxed, and DFT didn't.", "The electrons with a U may settle in several states, and this is the lowest that a search found in this cell."]}, "run_times": {"this_property": ["Our DFT code, r²SCAN+U single point with density of states (48 atoms, 45 k-points, 385-point k-mesh for the density of states, spin-polarised): 9.1 min on 16 vCPUs (AMD EPYC)."]}}